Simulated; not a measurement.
{"formula": "Cd2UOsO8", "space_group": "Cmmm", "property": "Bader charges", "method": {"name": "r²SCAN, with Bader's analysis of the density", "program": "our DFT code", "known_error": "In our tests on over 100 crystals, our DFT code's and VASP's mean charges of an element differed by 0.01 e in the median, and by about 0.3 e at most, in perchlorates, where our DFT code's match a calculation with all the electrons."}, "notes": ["Sites are numbered by element in the order of the structure's list, and are given only where an element's atoms differ by 0.05 e or more.", "A Bader charge is not an oxidation state: in a salt it's usually smaller, and in an alloy it also counts how the atoms share the space.", "Our own script averages the atoms' charges, and gives any maximum of the density on a bond between two like atoms of a non-metal or metalloid to those atoms.", "The values leave out spin–orbit coupling.", "The remaining notes are on the crystal's structure and ground state.", "Where empty 5f levels set the gap, that in r²SCAN can be far narrower than a hybrid functional's, and we haven't tested it against measurement."], "structure": {"cell": {"a": 6.977, "b": 7.096, "c": 6.494}, "sites": [["Cd", "4k", 0, 0, 0.2582], ["U", "2b", 0.5, 0, 0], ["Os", "2c", 0.5, 0, 0.5], ["O", "4g", 0.2196, 0, 0], ["O", "4h", 0.2448, 0, 0.5], ["O", "8n", 0, 0.3141, 0.2669]], "relaxed_in": "r²SCAN", "starting_structure": "a calculated one from the Alexandria database"}, "values": {"mean_charges_e": {"Cd": 1.41, "U": 2.99, "Os": 2.54, "O": -1.04}, "charges_of_unlike_sites_e": {"O1": -1.08, "O2": -0.94, "O3": -1.07}, "mean_basin_volumes_Å3": {"Cd": 13.9, "U": 14.7, "Os": 10.5, "O": 13.5}}, "ground_state": {"method": "r²SCAN", "program": "our DFT code", "energy_above_hull_meV_per_atom": 45, "magnetic_order": "none"}, "run_times": {"this_property": ["Our DFT code, r²SCAN single point with Bader charges (12 atoms, 256 k-points): 42 s on 4 vCPUs (Intel Xeon)."]}}